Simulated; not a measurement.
{"formula": "CaRh2Ga2", "space_group": "P4/mbm", "property": "optical response and colour of a metal", "method": {"name": "r²SCAN", "program": "dft", "known_error": "In our tests on 21 metals, its reflectance near 633 nm missed the measured one by 4 percentage points in the median, but by 19 to 28 in copper, TiN and AuAl₂, and in an earlier test by 38 in VN."}, "notes": ["The spectrum is that of independent particles, without local fields or spin–orbit coupling. The free electrons' damping isn't calculated, but taken as 0.1 eV. The transitions between bands are smeared by 0.1 eV, and their lifetimes, which would smooth peaks and dips, are left out.", "A reflectance is a flat surface's at normal incidence, and the colour is that of its mirror reflection in daylight. They and ε are means over polarisations. The film is free-standing and has that mean ε, and the sunlight is AM1.5G. The sphere is far smaller than the wavelength, and a value for a range is a mean over photon energy. The dip is the lowest clear local minimum from 390 to 750 nm, and its place is only rough.", "The lowest plasmon is taken as the first energy at which ε₁ rises through zero with an ε₂ under 2, or under 5 if that zero is sharp. The strongest peak of energy loss can lie far higher. Over 8 eV ε₁ often grazes zero, so the plasmon can be many eV wide, and another zero could have counted. Its energy hasn't been tested against measurement."], "caution": "The crystal's structure or ground state is in some doubt; see the notes after the results.", "structure": {"cell": {"a": 7.418, "c": 2.918}, "sites": [["Ca", "2a", 0, 0, 0], ["Rh", "4h", 0.1688, 0.6688, 0.5], ["Ga", "4g", 0.3738, 0.8738, 0]], "relaxed_in": "r²SCAN", "starting_structure": "a calculated one from the Open Quantum Materials Database"}, "values": {"unscreened_plasma_energy_of_free_electrons_eV": 4.81, "least_unscreened_plasma_energy_over_polarisations_eV": 3.99, "polarisation_of_plasmon_and_onset": "across c", "lowest_plasmon_eV": 14.45, "interband_onset_eV": null, "reflectance_percent": {"450 nm": 41, "550 nm": 53, "633 nm": 51, "650 nm": 51}, "permittivity_at_633_nm": {"ε1": 0.1, "ε2": 17}, "dip_in_reflectance": {"wavelength_nm": 460, "reflectance_percent": 41}, "interband_ε2": {"0.5 eV": 26, "0.75 eV": 26, "1 eV": 21, "1.25 eV": 13, "1.5 eV": 17, "2 eV": 16, "3 eV": 12, "5 eV": 9.0}, "colour_CIELAB": {"L*": 77, "a*": -2, "b*": 10, "C*": 10}, "sunlight_absorbed_by_an_opaque_piece_percent": 46, "daylight_through_a_10_nm_film_percent": 32, "width_of_hyperbolic_range_eV": 0.0, "absorption_of_a_small_sphere_in_water_um2_per_um3": {"400 to 700 nm": 17, "700 to 1350 nm": 5.7}, "mean_interband_ε2_from_800_to_2500_nm": 20}, "ground_state": {"method": "r²SCAN", "program": "dft", "energy_above_hull_meV_per_atom": 88, "magnetic_order": "none"}, "notes_on_the_results": {"notes": ["The free electrons' plasma energy is 4.81 eV (5.2 across c and 4.0 along c). The plasmon is given for light polarised across c, where the crystal conducts best. That polarisation's ε₁ first rises through zero at 2.74 eV, but with an ε₂ of 11 that is too damped to count as a plasmon. The lowest zero that is sharp, or has little loss, is the plasmon at 14.45 eV. By axis, the lowest plasmons are: none under 8 eV (a zero at 2.74 eV is too damped) across c and 0.94 eV along c.", "Up to 8 eV, the mean ε₂ of the transitions between bands has local peaks of 10 at 4.3 eV and 9.8 at 5.2 eV. For light polarised across c, the ε₂ of the transitions between bands is already over 1 at 0.3 eV, the lowest energy that is looked at, so no onset is given. A clear window, in which it stays under 1 just above the plasmon, is looked for only where the plasmon lies under 5 eV.", "At 633 nm, by axis, ε is −3.3 + 19i across c and 6.9 + 12i along c. Depending on the polarisation, it reflects 56% across c and 39% along c, a contrast of 17 points.", "Between 0.5 and 5 eV, a small sphere of it in water absorbs with its most prominent peak at 3.72 eV, where its cross-section for each volume is 43 μm² per μm³ and ε is −0.74 + 6.3i for the polarisation that absorbs most. The sphere's plasmon needs ε₁ near −3.5 and a small ε₂.", "From 0.94 eV to 2.73 eV, ε₁ is negative for one polarisation and positive for another, and that is the widest of several such stretches. But to count as hyperbolic it has to be larger in size than ε₂ in both, and no such range is 0.05 eV wide. Within that stretch it comes nearest at 1.12 eV, where ε is −18 + 24i across c and 7.8 + 3.2i along c.", "The remaining notes are on the crystal's structure and ground state.", "The crystal lies 88 meV per atom above another structure of this formula, one from OQMD in space group I4/mmm."]}, "run_times": {"this_property": ["r²SCAN single point with independent-particle optics (10 atoms, 400 k-points, 200-point k-mesh for the optics, 152 bands, k·p interpolation between the k-points): 3.0 min on 4 vCPUs (Intel Xeon)."]}}